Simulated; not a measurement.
{"material": "amorphous Hf₀.₆La₀.₄O₁.₈ on monolayer MoTe₂", "family": "amorphous insulators on monolayer channels", "design": {"channel": "MoTe2", "host": "Hf", "guest": "La", "share": 0.4, "nitrogen": 0}, "what": "one cell of amorphous Hf₀.₆La₀.₄O₁.₈", "formula": "Hf21La14O63", "method": "Quenched from the melt with the learned potential PET-MAD, which also gave the vibrations, and relaxed with its cell in r²SCAN (our DFT code). The gap with vibrations is from one snapshot, so its difference from the gap at rest is noisy. A gap is at Γ. It passes over one filled level for every 20 anions, and up to as many empty ones that are spread over fewer than ten atoms. The optical permittivity is from r²SCAN in VASP.", "check_against_measurements": {"summary": "This method failed its check, against 20 barriers for holes by photoemission on MoS₂ and WS₂ of one or more layers. A change of insulator was 1.31 eV off (root mean square), where 0.5 was allowed and predicting no change gives 1.28. The values were 1.0 eV off, and the worst, one each of TiO₂ and ZnO, 2.5 eV. Three changes of channel on silica were 0.95 eV off, against 0.57. Six conduction edges by internal photoemission were from 0.4 eV too low to 1.4 eV too high. These figures are from before hydrogen was tethered to the anions in the melt. The channel's gap, which the barrier for electrons subtracts, is unchecked, as are the density, the permittivity and the bonds.", "properties": {}}, "caveats": ["By our own rule, a cell is partly crystallised if its cations' strongest Bragg peak is over half a perfect crystal's. Glassy ones have 0.15 to 0.4 of it, and some lie between.", "The hybrid's gaps of these glasses can miss those of real films by about 2 eV either way. Silica's is 9.9 eV against a measured 8.9 (Afanas'ev and Stesmans, 2000)."], "quench_ps": 14.1, "partly_crystallised": false, "density_g_cm3": 7.778, "optical_permittivity_zz": 4.117, "gap_ev": {"r2scan": 4.358, "hse06": 5.463, "dielectric_dependent_pbe0": 6.146, "dielectric_dependent_pbe0_with_vibrations": 5.526}, "cations": {"Hf": {"anions_around": 6.0, "median_bond_angstrom": 2.089}, "La": {"anions_around": 7.357, "median_bond_angstrom": 2.526}}, "largest_force_left_ev_angstrom": 0.06, "structure_from_learned_potential": {"lattice_angstrom": [[11.232, 0.0, 0.0], [0.0, 11.232, 0.0], [0.0, 0.0, 11.232]], "sites_fractional": [["O", 0.7714, 0.3528, 0.5854], ["Hf", 0.2019, 0.0901, 0.3821], ["Hf", 0.6016, 0.2155, 0.0806], ["O", 0.8416, 0.0364, 0.8465], ["Hf", 0.6621, 0.6762, 0.3458], ["Hf", 0.8426, 0.603, 0.5772], ["O", 0.6243, 0.0568, 0.9954], ["O", 0.4525, 0.6055, 0.7182], ["La", 0.3503, 0.3474, 0.4291], ["O", 0.2317, 0.9862, 0.985], ["O", 0.0933, 0.0444, 0.7576], ["O", 0.4204, 0.947, 0.1869], ["O", 0.2501, 0.9163, 0.3948], ["O", 0.829, 0.7708, 0.6483], ["La", 0.5699, 0.4237, 0.7809], ["La", 0.9561, 0.9607, 0.6009], ["O", 0.4278, 0.181, 0.0134], ["O", 0.7393, 0.4968, 0.1883], ["O", 0.5039, 0.9456, 0.5777], ["Hf", 0.8214, 0.4053, 0.0601], ["O", 0.7363, 0.8566, 0.0233], ["Hf", 0.6546, 0.8478, 0.6017], ["O", 0.0971, 0.104, 0.5263], ["O", 0.7911, 0.5479, 0.7492], ["O", 0.9131, 0.1748, 0.6673], ["O", 0.5282, 0.5567, 0.3566], ["O", 0.5621, 0.7391, 0.2018], ["O", 0.9911, 0.658, 0.4848], ["O", 0.2793, 0.7443, 0.8321], ["Hf", 0.9441, 0.4755, 0.8112], ["O", 0.079, 0.5873, 0.8122], ["Hf", 0.8064, 0.9122, 0.2955], ["O", 0.6717, 0.0008, 0.2153], ["Hf", 0.1785, 0.3912, 0.1747], ["O", 0.4737, 0.8769, 0.9482], ["O", 0.6693, 0.8536, 0.4087], ["O", 0.1896, 0.4401, 0.9997], ["La", 0.7726, 0.7236, 0.8722], ["Hf", 0.313, 0.0871, 0.1211], ["O", 0.976, 0.3845, 0.1543], ["O", 0.6399, 0.669, 0.539], ["La", 0.1554, 0.6226, 0.6183], ["Hf", 0.0787, 0.9332, 0.0778], ["O", 0.1647, 0.8397, 0.638], ["La", 0.9623, 0.1813, 0.223], ["La", 0.9964, 0.3032, 0.5203], ["O", 0.5989, 0.8082, 0.7675], ["Hf", 0.8051, 0.0268, 0.0141], ["O", 0.9792, 0.4835, 0.6306], ["O", 0.911, 0.0014, 0.3983], ["La", 0.5027, 0.0496, 0.8136], ["La", 0.3173, 0.754, 0.269], ["O", 0.7882, 0.2043, 0.092], ["O", 0.8986, 0.3227, 0.8926], ["O", 0.3292, 0.0985, 0.5199], ["O", 0.1365, 0.2651, 0.8136], ["La", 0.9511, 0.5836, 0.2808], ["Hf", 0.9804, 0.165, 0.8426], ["O", 0.5702, 0.2451, 0.2471], ["La", 0.6789, 0.3663, 0.3947], ["O", 0.5978, 0.6164, 0.9297], ["O", 0.3774, 0.6627, 0.0395], ["La", 0.527, 0.0564, 0.3737], ["O", 0.364, 0.2184, 0.7771], ["Hf", 0.7306, 0.1864, 0.6333], ["O", 0.82, 0.7385, 0.2666], ["Hf", 0.2267, 0.1647, 0.6745], ["Hf", 0.5691, 0.8865, 0.0968], ["O", 0.9919, 0.0966, 0.0085], ["Hf", 0.4578, 0.7133, 0.87], ["Hf", 0.1894, 0.8977, 0.8196], ["Hf", 0.3261, 0.9063, 0.5597], ["O", 0.6246, 0.2149, 0.7675], ["O", 0.6434, 0.3684, 0.0025], ["O", 0.3452, 0.4167, 0.2244], ["O", 0.052, 0.8374, 0.9254], ["Hf", 0.2897, 0.3041, 0.9248], ["O", 0.2079, 0.3105, 0.5765], ["O", 0.6252, 0.1827, 0.4885], ["La", 0.5077, 0.5178, 0.1085], ["O", 0.3193, 0.9895, 0.7295], ["O", 0.3856, 0.753, 0.4885], ["O", 0.2138, 0.233, 0.0773], ["O", 0.7464, 0.0003, 0.6133], ["Hf", 0.465, 0.5904, 0.5399], ["O", 0.2971, 0.5347, 0.4936], ["O", 0.8828, 0.5502, 0.9707], ["O", 0.9116, 0.9541, 0.153], ["O", 0.3482, 0.15, 0.2916], ["O", 0.1372, 0.2729, 0.3271], ["O", 0.1486, 0.0443, 0.2107], ["O", 0.1446, 0.5637, 0.2158], ["La", 0.1691, 0.6425, 0.9942], ["O", 0.4192, 0.4233, 0.9212], ["O", 0.1514, 0.795, 0.1584], ["O", 0.869, 0.2858, 0.3637], ["O", 0.7873, 0.5527, 0.4148], ["O", 0.5101, 0.4178, 0.5614]]}, "structure_after_r2scan": {"lattice_angstrom": [[11.28, 0.16, -0.019], [0.16, 11.668, -0.035], [-0.019, -0.035, 10.872]], "sites_fractional": [["O", 0.7421, 0.3524, 0.6124], ["Hf", 0.2196, 0.111, 0.3915], ["Hf", 0.5996, 0.2226, 0.0721], ["O", 0.8503, 0.0459, 0.8437], ["Hf", 0.654, 0.6844, 0.3515], ["Hf", 0.8594, 0.5961, 0.5903], ["O", 0.6299, 0.0584, 0.9932], ["O", 0.4581, 0.5997, 0.7216], ["La", 0.3577, 0.3601, 0.3967], ["O", 0.2363, 0.9896, 0.993], ["O", 0.0977, 0.0478, 0.7687], ["O", 0.4313, 0.9688, 0.1801], ["O", 0.2846, 0.9342, 0.3841], ["O", 0.8302, 0.7613, 0.6481], ["La", 0.5967, 0.4248, 0.7635], ["La", 0.9506, 0.9649, 0.6147], ["O", 0.4327, 0.1798, 0.0075], ["O", 0.7408, 0.4841, 0.1936], ["O", 0.4951, 0.9132, 0.5827], ["Hf", 0.8182, 0.3931, 0.0547], ["O", 0.7482, 0.8647, 0.0238], ["Hf", 0.6583, 0.8378, 0.6134], ["O", 0.0969, 0.0887, 0.5228], ["O", 0.8077, 0.5413, 0.7607], ["O", 0.9087, 0.1719, 0.662], ["O", 0.506, 0.5838, 0.339], ["O", 0.5652, 0.7675, 0.2065], ["O", 0.9967, 0.6373, 0.4816], ["O", 0.2853, 0.7492, 0.8283], ["Hf", 0.9859, 0.4718, 0.8354], ["O", 0.0601, 0.6239, 0.8138], ["Hf", 0.8056, 0.9043, 0.2967], ["O", 0.6771, 0.0052, 0.2244], ["Hf", 0.1522, 0.384, 0.1545], ["O", 0.4785, 0.8746, 0.9452], ["O", 0.6737, 0.8542, 0.4163], ["O", 0.1448, 0.4372, 0.954], ["La", 0.7793, 0.7024, 0.8904], ["Hf", 0.3172, 0.0989, 0.1176], ["O", 0.9662, 0.3616, 0.1541], ["O", 0.607, 0.6828, 0.5344], ["La", 0.1585, 0.6402, 0.6168], ["Hf", 0.0894, 0.9382, 0.0938], ["O", 0.1526, 0.8506, 0.6413], ["La", 0.9548, 0.1739, 0.243], ["La", 0.0169, 0.3032, 0.538], ["O", 0.6104, 0.7869, 0.7795], ["Hf", 0.8122, 0.0291, 0.0158], ["O", 0.9964, 0.4745, 0.6456], ["O", 0.8953, 0.9917, 0.4127], ["La", 0.506, 0.0483, 0.8072], ["La", 0.3471, 0.7725, 0.2597], ["O", 0.783, 0.2011, 0.0989], ["O", 0.9018, 0.323, 0.8917], ["O", 0.3443, 0.0796, 0.5318], ["O", 0.1249, 0.2709, 0.7745], ["La", 0.9314, 0.5679, 0.2753], ["Hf", 0.9816, 0.1683, 0.8453], ["O", 0.557, 0.301, 0.2247], ["La", 0.6823, 0.3706, 0.397], ["O", 0.6006, 0.609, 0.9403], ["O", 0.3789, 0.6635, 0.0447], ["La", 0.5261, 0.04, 0.3924], ["O", 0.3573, 0.211, 0.774], ["Hf", 0.7272, 0.1825, 0.6317], ["O", 0.8143, 0.7326, 0.2682], ["Hf", 0.2303, 0.1451, 0.6723], ["Hf", 0.5783, 0.9026, 0.0913], ["O", 0.9928, 0.1013, 0.0167], ["Hf", 0.4648, 0.7099, 0.8736], ["Hf", 0.1921, 0.8987, 0.8283], ["Hf", 0.3181, 0.898, 0.561], ["O", 0.6146, 0.2116, 0.7644], ["O", 0.6456, 0.3631, 0.9856], ["O", 0.3189, 0.4263, 0.1989], ["O", 0.0594, 0.8458, 0.9383], ["Hf", 0.2847, 0.314, 0.9042], ["O", 0.2284, 0.2619, 0.5284], ["O", 0.6329, 0.1807, 0.4736], ["La", 0.5029, 0.5038, 0.1068], ["O", 0.318, 0.9868, 0.7356], ["O", 0.3416, 0.7364, 0.4968], ["O", 0.215, 0.2411, 0.0551], ["O", 0.7197, 0.9993, 0.6336], ["Hf", 0.4511, 0.5905, 0.5379], ["O", 0.2878, 0.518, 0.5116], ["O", 0.8928, 0.5377, 0.9893], ["O", 0.9197, 0.9571, 0.1617], ["O", 0.3628, 0.162, 0.2922], ["O", 0.1352, 0.2777, 0.3103], ["O", 0.1559, 0.058, 0.2188], ["O", 0.1099, 0.5515, 0.1829], ["La", 0.1717, 0.6493, 0.9996], ["O", 0.4095, 0.4222, 0.9175], ["O", 0.1661, 0.7996, 0.165], ["O", 0.8767, 0.2943, 0.3883], ["O", 0.7732, 0.5582, 0.4352], ["O", 0.5159, 0.4281, 0.5379]]}, "run_times": ["r²SCAN and HSE06 on the channel in our DFT code, 2 runs (3 to 12 atoms): 17 to 235 s each on 16 vCPUs (AMD EPYC, Intel Xeon).", "melt, quench and vibrations of the glass with PET-MAD, 6 runs (98 atoms): 1,473 to 1,861 s each on 4 vCPUs (AMD EPYC).", "r²SCAN relaxation of the glass in our DFT code, 6 runs (98 atoms): 194 to 507 s each on 16 vCPUs (AMD EPYC, Intel Xeon).", "levels of the glass in our DFT code, once with HSE06 and twice with dielectric-dependent PBE0, 6 runs (98 atoms): 481 to 1,260 s each on 16 vCPUs (AMD EPYC, Intel Xeon).", "melt and quench of the film with PET-MAD, 16 runs (138 atoms): 2,335 to 3,879 s each on 4 vCPUs (AMD EPYC).", "relaxation of the sheet on the film with PET-MAD and D3, 16 runs (174 atoms): 405 to 807 s each on 4 vCPUs (AMD EPYC).", "r²SCAN+rVV10 relaxation of the stack in our DFT code, 16 runs (174 atoms): 125 to 255 s each on 16 vCPUs (AMD EPYC, Intel Xeon)."]}